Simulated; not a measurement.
{"formula": "Zr3Te4", "space_group": "C2/m", "property": "band gap", "method": {"name": "HSE06, without phonons or spin–orbit coupling", "program": "dft", "known_error": "In our tests HSE06 closed several narrow gaps, of up to 0.3 eV, and an optical one of 0.75 eV. A zero can also be false where the real crystal has a lower symmetry."}, "notes": ["The calculation keeps the crystal's symmetry, so it could miss a gap that needs orbitals or charges to order, or atoms to pair."], "caution": "The crystal's structure or ground state is in some doubt; see the notes after the results.", "values": {"band_gap_eV": 0.0, "band_gap_with_spin_orbit_eV": null}, "structure": {"cell": {"a": 15.134, "b": 3.926, "c": 7.294, "beta": 118.45}, "sites": [["Zr", "2a", 0, 0, 0], ["Zr", "4i", 0.2494, 0, 0.3022], ["Te", "4i", 0.1031, 0, 0.449], ["Te", "4i", 0.3643, 0, 0.0412]], "relaxed_in": "r²SCAN+rVV10", "starting_structure": "a guess, made by putting other elements into another crystal's structure, and relaxing or resizing it with learned potentials"}, "ground_state": {"method": "r²SCAN+rVV10", "program": "dft", "energy_above_hull_meV_per_atom": 14, "band_gap_eV": 0.0, "band_gap_with_spin_orbit_eV": 0.0, "magnetic_order": "none"}, "notes_on_the_results": {"notes": ["HSE06 with spin–orbit coupling wasn't run, since so plain a metal would have no gap with it either.", "The remaining notes are on the crystal's structure and ground state.", "Another structure of this formula, one built by analogy with a form of Hf₃Te₄, in space group P6_3/m, lies 13 meV per atom below the crystal."]}, "run_times": {"this_property": ["HSE06 single point with band energies (7 atoms, 80 k-points, bands at 11 k-points): 2.7 min on 16 vCPUs (AMD EPYC)."]}}